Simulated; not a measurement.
{"formula": "MgFe4As12", "space_group": "Im-3", "property": "relaxed structure and formation energy", "method": {"name": "r²SCAN", "program": "dft", "known_error": "On magnetic metals in our tests, it missed measured formation enthalpies by 0.08 eV per atom and volumes by 2% on average. Its competing phases and elements may have used any of our builds. Put on one zero, their energies agreed within 0.13 meV per atom in nine of ten, but about one magnetic run in fifty ended in another state."}, "notes": ["A learned potential took the relaxation's first steps, and DFT finished it. No distortion of lower symmetry was looked for, except any that an order of spins or orbitals brings, so the crystal may be unstable against one.", "The hull is built from a list of measured and predicted phases of these elements, in the same method. Most of those were relaxed by a learned potential and then loosely by DFT, which in a few left the potential's cell as it was.", "In our tests the cohesive energies of 22 transition metals missed by 0.4 eV per atom on average, and a compound carries its elements' errors in proportion.", "The states at the Fermi level are averaged over about 0.1 eV.", "Our list of phases has no other structure of this formula, so none was compared.", "r²SCAN puts the magnetic metals Cr, Fe and Co too low in energy beside many of their compounds, so one that has been made can seem unstable, most of all where that element is among its competing phases. In our tests, the formation energies of CoSb, Co₂P, Zr₂Co, HfCo₂, FeGe, FeSi and Cr₃Si lay about 0.1 to 0.2 eV per atom above measured ones, but those of Pt's alloys with Cr or Fe (CrPt₃, FePt, FePt₃ and Fe₃Pt) lay about as far below.", "r²SCAN can give a metal moments that are too large, or that the real one lacks, and can choose the wrong order."], "values": {"formation_energy_eV_per_atom": -0.112, "energy_above_hull_meV_per_atom": 73, "cohesive_energy_eV_per_atom": 3.34, "band_gap_eV": 0.0, "states_at_fermi_level_per_eV_per_atom": 0.28, "unenhanced_sommerfeld_coefficient_mJ_per_K2_per_mol_of_atoms": 0.66, "density_g_per_cm3": 6.61, "volume_Å3_per_atom": 16.94, "magnetic_order": "antiferromagnetic", "kind_of_order_is_decided_in_this_method": true, "net_moment_μB_per_formula_unit": 0.0, "dimensions_of_bonding": 3, "is_polar": false, "nearest_neighbours_Å": {"Fe–As": 2.36, "Mg–As": 3.11}, "neighbours": {"Mg": "12 As at 3.11 Å [distorted MgAs₁₂ icosahedron]", "Fe": "6 As at 2.36 Å [FeAs₆ octahedron, angles 85 to 95°]", "As": "2 Fe at 2.36 Å, 2 As at 2.51 and 2.63 Å and 1 Mg at 3.11 Å"}, "shortest_distances_of_other_pairs_Å": {"Mg–Fe": 3.6}, "lowest_mixture_of_other_formulas": [{"formula": "FeAs2", "space_group": "Pnnm", "share_of_atoms": 0.706, "formation_energy_eV_per_atom": -0.134, "structure_is_from": "the Materials Project"}, {"formula": "MgAs4", "space_group": "P4_12_12", "share_of_atoms": 0.294, "formation_energy_eV_per_atom": -0.305, "structure_is_from": "the Materials Project"}], "energy_above_that_mixture_meV_per_atom": 73}, "structure": {"cell": {"a": 8.32}, "sites": [["Mg", "2a", 0, 0, 0], ["Fe", "8c", 0.25, 0.25, 0.25], ["As", "24g", 0, 0.1509, 0.342]], "relaxed_in": "r²SCAN", "before_relaxation": {"source": "a calculated one from the Alexandria database", "space_group": "Im-3", "cell": {"a": 8.346}, "sites": [["Mg", "2a", 0, 0, 0], ["Fe", "8c", 0.25, 0.25, 0.25], ["As", "24g", 0, 0.1531, 0.3402]]}}, "notes_on_the_results": {"notes": ["Through its 12 As, Mg shares faces with 8 Fe. Through its 6 As, Fe shares faces with 2 Mg, and corners with 6 Fe (Fe–As–Fe 123°).", "The formation energy is relative to hcp Mg, ferromagnetic bcc Fe and black As (not its usual form)."]}, "run_times": {"relaxation_and_ground_state": ["The learned potential PET-OMat, first guess at the structure, which DFT may not use (17 atoms): 8 s on 4 vCPUs (AMD EPYC).", "r²SCAN single point, 6 runs (17 atoms): from 10 s (5×5×5 k-mesh, light settings) to 27 s (108 k-points, spin-polarised, light settings) on 4 vCPUs (Intel Xeon), summing to 2.2 min.", "r²SCAN single point, 7 runs (spin-polarised, light settings): from 7 s to 32 s (both of those: 34 atoms, 54 k-points) on 16 vCPUs, summing to 2.2 min.", "r²SCAN relaxation, 6 runs (spin-polarised): from 19 s (34 atoms, 250 k-points, 2 steps) to 1.9 min (34 atoms, 5×5×5 k-mesh, 6 steps) on 16 vCPUs, summing to 5.5 min.", "r²SCAN single point with band energies (34 atoms, 250 k-points, bands at 35 k-points, spin-polarised): 37 s on 16 vCPUs (AMD EPYC).", "Together these used 2.4 vCPU-hours."]}}